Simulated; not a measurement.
{"formula": "BiSbTe3", "space_group": "P2_1/m", "property": "shifts of the vibrations at Γ with pressure", "method": {"name": "harmonic modes at Γ, from force constants by displacements in r²SCAN+rVV10, in cells with 2% less and more volume, with the shape and atoms relaxed", "program": "The DFT code, with our own scripts for the modes and their slopes", "known_error": "In our tests on 14 insulators without moments, half of 62 measured slopes, all under 10 cm⁻¹ per GPa, were met within 0.4, and nine in ten within 1.1."}, "notes": ["A Grüneisen parameter is −d ln ν/d ln V, and a slope is that times the frequency over the bulk modulus, both at zero pressure and 0 K.", "Under 50 cm⁻¹ neither a Grüneisen parameter nor a slope counts as a value, since a small error in the forces can change them much.", "In our tests, two codes' Grüneisen parameters differed by up to 0.15 for lines above 170 cm⁻¹, and mostly by up to 0.4 for those from 90 to 150, and none under 90 was compared. For a line near 90 cm⁻¹ that pressure softens fast, they were −5.9 and −4.4.", "Polar modes are taken at their transverse frequencies.", "The cell's angles change too, so the axes' changes needn't add up to the volume's.", "The vibrations are calculated without spin–orbit coupling, which can shift them with such heavy atoms.", "The remaining notes are on the crystal's structure and ground state.", "The ground state's two gaps alone don't show whether spin–orbit coupling has inverted the bands.", "Without spin–orbit coupling, the gap in r²SCAN+rVV10 of a compound of Pb, Bi or Po can be far wider than the real one, as it is in PbTe and Bi₂Te₃.", "With spin–orbit coupling a gap in r²SCAN+rVV10 is usually too narrow, unless the bands are inverted, so it needn't be nearer the real one than the gap without."], "caution": "The crystal's structure or ground state is in some doubt; see the notes after the results.", "values": {"highest_mode_slope_cm-1_per_GPa": 4.2, "highest_mode_gruneisen_parameter": 0.7, "least_gruneisen_parameter_of_modes_from_50_cm-1": 0.1, "modes": [{"frequency_cm-1": 29, "symmetry": "Ag", "allowed_in": "Raman", "gruneisen_parameter": null, "slope_cm-1_per_GPa": null, "kinetic_energy_and_motion": "Bi 51%, Te 41%"}, {"frequency_cm-1": 31, "symmetry": "Au", "allowed_in": "infrared", "gruneisen_parameter": null, "slope_cm-1_per_GPa": null, "kinetic_energy_and_motion": "Sb 38%, Bi 32%, Te 30%"}, {"frequency_cm-1": 37, "symmetry": "Bu", "allowed_in": "infrared", "gruneisen_parameter": null, "slope_cm-1_per_GPa": null, "kinetic_energy_and_motion": "Te 42%, Bi 35%, Sb 23%"}, {"frequency_cm-1": 39, "symmetry": "Bg", "allowed_in": "Raman", "gruneisen_parameter": null, "slope_cm-1_per_GPa": null, "kinetic_energy_and_motion": "Bi 58%, Te 30%"}, {"frequency_cm-1": 50, "symmetry": "Bu", "allowed_in": "infrared", "gruneisen_parameter": null, "slope_cm-1_per_GPa": null, "kinetic_energy_and_motion": "Te 45%, Bi 40%, Sb 15%"}, {"frequency_cm-1": 56, "symmetry": "Ag", "allowed_in": "Raman", "gruneisen_parameter": 1.0, "slope_cm-1_per_GPa": 2.2, "kinetic_energy_and_motion": "Te 50%, Sb 37%"}, {"frequency_cm-1": 58, "symmetry": "Bg", "allowed_in": "Raman", "gruneisen_parameter": 0.6, "slope_cm-1_per_GPa": 1.2, "kinetic_energy_and_motion": "Sb 46%, Te 37%, Bi 17%"}, {"frequency_cm-1": 63, "symmetry": "Ag", "allowed_in": "Raman", "gruneisen_parameter": 0.3, "slope_cm-1_per_GPa": 0.8, "kinetic_energy_and_motion": "Te 55%, Bi 33%"}, {"frequency_cm-1": 68, "symmetry": "Au", "allowed_in": "infrared", "gruneisen_parameter": 3.0, "slope_cm-1_per_GPa": 7.9, "kinetic_energy_and_motion": "Te 55%, Sb 24%, Bi 21%; stretches Sb–Te and Bi–Te"}, {"frequency_cm-1": 69, "symmetry": "Bg", "allowed_in": "Raman", "gruneisen_parameter": 3.5, "slope_cm-1_per_GPa": 9.2, "kinetic_energy_and_motion": "Te 67%, Sb 24%; stretches Sb–Te and Bi–Te"}, {"frequency_cm-1": 74, "symmetry": "Ag", "allowed_in": "Raman", "gruneisen_parameter": 1.4, "slope_cm-1_per_GPa": 3.9, "kinetic_energy_and_motion": "Te 47%, Sb 36%, Bi 17%; stretches Sb–Te"}, {"frequency_cm-1": 86, "symmetry": "Bu", "allowed_in": "infrared", "gruneisen_parameter": 1.5, "slope_cm-1_per_GPa": 4.9, "kinetic_energy_and_motion": "Te 59%, Sb 41%; stretches Sb–Te"}, {"frequency_cm-1": 87, "symmetry": "Ag", "allowed_in": "Raman", "gruneisen_parameter": 0.4, "slope_cm-1_per_GPa": 1.2, "kinetic_energy_and_motion": "Te 70%, Bi 22%; stretches Bi–Te"}, {"frequency_cm-1": 93, "symmetry": "Ag", "allowed_in": "Raman", "gruneisen_parameter": 1.3, "slope_cm-1_per_GPa": 4.6, "kinetic_energy_and_motion": "Te 78%; stretches Sb–Te"}, {"frequency_cm-1": 94, "symmetry": "Bu", "allowed_in": "infrared", "gruneisen_parameter": 1.0, "slope_cm-1_per_GPa": 3.6, "kinetic_energy_and_motion": "Te 79%; stretches Bi–Te"}, {"frequency_cm-1": 95, "symmetry": "Au", "allowed_in": "infrared", "gruneisen_parameter": 0.7, "slope_cm-1_per_GPa": 2.7, "kinetic_energy_and_motion": "Te 73%, Bi 17%; stretches Bi–Te"}, {"frequency_cm-1": 97, "symmetry": "Bg", "allowed_in": "Raman", "gruneisen_parameter": 0.9, "slope_cm-1_per_GPa": 3.3, "kinetic_energy_and_motion": "Te 71%, Bi 16%; stretches Bi–Te and Sb–Te"}, {"frequency_cm-1": 103, "symmetry": "Bg", "allowed_in": "Raman", "gruneisen_parameter": 0.5, "slope_cm-1_per_GPa": 1.9, "kinetic_energy_and_motion": "Te 96%"}, {"frequency_cm-1": 103, "symmetry": "Au", "allowed_in": "infrared", "gruneisen_parameter": 0.6, "slope_cm-1_per_GPa": 2.4, "kinetic_energy_and_motion": "Te 89%"}, {"frequency_cm-1": 107, "symmetry": "Ag", "allowed_in": "Raman", "gruneisen_parameter": 0.4, "slope_cm-1_per_GPa": 1.7, "kinetic_energy_and_motion": "Te 84%; stretches Sb–Te and Bi–Te"}, {"frequency_cm-1": 109, "symmetry": "Bu", "allowed_in": "infrared", "gruneisen_parameter": 0.1, "slope_cm-1_per_GPa": 0.6, "kinetic_energy_and_motion": "Te 91%"}, {"frequency_cm-1": 111, "symmetry": "Bu", "allowed_in": "infrared", "gruneisen_parameter": 0.7, "slope_cm-1_per_GPa": 3.1, "kinetic_energy_and_motion": "Te 89%; stretches Sb–Te and Bi–Te"}, {"frequency_cm-1": 118, "symmetry": "Ag", "allowed_in": "Raman", "gruneisen_parameter": 0.9, "slope_cm-1_per_GPa": 4.2, "kinetic_energy_and_motion": "Te 93%; stretches Bi–Te and Sb–Te"}, {"frequency_cm-1": 137, "symmetry": "Ag", "allowed_in": "Raman", "gruneisen_parameter": 0.5, "slope_cm-1_per_GPa": 2.6, "kinetic_energy_and_motion": "Te 55%, Bi 41%; stretches Bi–Te"}, {"frequency_cm-1": 139, "symmetry": "Bu", "allowed_in": "infrared", "gruneisen_parameter": 0.4, "slope_cm-1_per_GPa": 2.3, "kinetic_energy_and_motion": "Te 57%, Bi 42%; stretches Bi–Te"}, {"frequency_cm-1": 150, "symmetry": "Ag", "allowed_in": "Raman", "gruneisen_parameter": 0.5, "slope_cm-1_per_GPa": 3.1, "kinetic_energy_and_motion": "Sb 66%, Te 27%; stretches Sb–Te"}, {"frequency_cm-1": 166, "symmetry": "Bu", "allowed_in": "infrared", "gruneisen_parameter": 0.7, "slope_cm-1_per_GPa": 4.2, "kinetic_energy_and_motion": "Sb 65%, Te 30%; stretches Sb–Te"}], "bulk_modulus_GPa": 26, "percent_change_of_axes_for_1_percent_of_volume": {"a": 0.44, "b": 0.22, "c": 0.38}}, "structure": {"cell": {"a": 7.435, "b": 4.305, "c": 11.295, "beta": 100.95}, "sites": [["Bi", "2e", 0.1388, 0.25, 0.1425], ["Sb", "2e", 0.2649, 0.25, 0.5002], ["Te", "2e", 0.5365, 0.25, 0.3373], ["Te", "2e", 0.7418, 0.25, 0.0193], ["Te", "2e", 0.9635, 0.25, 0.6655]], "relaxed_in": "r²SCAN+rVV10", "starting_structure": "a calculated one from the Alexandria database"}, "ground_state": {"method": "r²SCAN+rVV10", "program": "dft", "energy_above_hull_meV_per_atom": 40, "magnetic_order": "none"}, "notes_on_the_results": {"notes": ["A separate calculation of its harmonic spectrum, by frozen waves, found no imaginary mode at its own wavevectors.", "The remaining notes are on the crystal's structure and ground state.", "Another structure of this formula, one from the Materials Project in space group R3m, lies 34 meV per atom below the crystal."]}, "run_times": {"this_property": ["r²SCAN+rVV10 relaxation in a fixed cell, 7 runs (10 atoms, 120 k-points): from 12 s (3 steps) to 26 s (7 steps) on 16 vCPUs (AMD EPYC), summing to 2.4 min.", "r²SCAN+rVV10 finite-difference Γ-point phonons with their ground state, 4 runs (10 atoms): from 4.2 min (120 k-points) to 13 min (392 k-points) on 16 vCPUs (Intel Xeon), summing to 38 min.", "Together these used 11 vCPU-hours."]}}